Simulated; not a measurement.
{"material": "amorphous H₃₈N₃₂Si₃₀ at 2.031 g/cm³", "family": "covalent amorphous films", "design": {"base": "Si", "second": "N", "second_percent": 32, "third": "H", "third_percent": 38, "fourth": null, "fourth_percent": 0, "packing": 81}, "nominal_atomic_percent": {"H": 38.0, "N": 32.0, "Si": 30.0}, "method": "One cell of this glass, which learned potentials quenched from the melt and DFT then relaxed. One cell's values scatter about the glass's. Springs hindered gas molecules from forming while it was hot, and where there is Si they also hinder any O from bonding to C or H. The density is an input. So fast a quench leaves far more dangling bonds than a real film has, and the composition may really crystallise or unmix. VASP then calculated the cells in r²SCAN+rVV10 at one k-point, without spin. A cell counts as relaxed if no force is over 0.15 eV/Å. A learned potential proposes how the ions follow a strain or a field, and directions in which it slides are pinned. That can leave one cell's modulus a fifth too high. The moduli are Voigt's averages, an upper bound. Neighbours are counted within 0.4 Å of the sum of their covalent radii but not across four-membered rings, and their means are over the atoms other than hydrogen. The mean bond length averages each kind of bond's median, and leaves out bonds to hydrogen. The formation energy is from the elements' crystals and molecules, whose runs had their own cutoff and k-meshes, with no correction. The electrons' responses are plain r²SCAN's. The spectrum is of independent electrons on a finer mesh, with the empty bands raised by HSE06's shift. The index is at 633 nm, from ε∞ in a finite field, with that spectrum's dispersion. A defect's absorption can pull a cell's index below √ε∞.", "check_against_measurements": {"summary": "Against measurements on deposited films, at their measured densities, this method's mean error, and its root-mean-square error in a change, were: Young's modulus 15% high and 31% (9 cases, and 4 with no value); index 31% high and 76% (10 cases, and 7 with no value); dielectric constant κ 4% low and 23% (13 cases, and 1 with no value). Over amorphous materials of all sorts, they were 1% high and 2% for 50 bond lengths, and 1% high and 13% for 53 coordination numbers. The index did no better than predicting no change. No formation energy or thermal conductivity was compared.", "properties": {"Young's modulus": {"bar": "missed, with an error in a change of 31%, against a bar of 22% and 143% for predicting no change", "least_change_taken_as_resolved": "37%"}, "dielectric constant κ": {"bar": "missed, with an error in a change of 23%, against a bar of 15% and 40% for predicting no change", "least_change_taken_as_resolved": "27%"}, "mean bond length": {"bar": "missed, with an error in a change of 2.7% among films, against a bar of 2% and 22% for predicting no change", "least_change_taken_as_resolved": "4%"}, "mean coordination number": {"bar": "missed, with an error in a change of 13% (15% among films), against a bar of 10% and 69% for predicting no change", "least_change_taken_as_resolved": "17%"}}, "failed": {"refractive index": "an error in a change of 76%, against a bar of 3.5% and 18% for predicting no change"}}, "atoms_in_the_cell": {"H": 52, "N": 44, "Si": 41}, "density_g_per_cm3": 2.031, "youngs_modulus_gpa": 86.139, "mean_coordination": 3.482, "mean_bond_length_angstrom": 1.746, "formation_energy_ev_per_atom": -0.642, "pressure_gpa": -0.386, "static_dielectric_constant": 5.47, "refractive_index": 1.848, "bulk_modulus_gpa": 57.667, "shear_modulus_gpa": 34.427, "electronic_dielectric_constant": 3.3, "hse06_gap_between_levels_at_gamma_ev": 2.858, "failures": [], "structure_from_the_learned_potential": {"cubic_cell_side_angstrom": 11.417, "positions_angstrom": {"H": [[0.548, 7.166, 0.512], [0.786, 7.3, 3.156], [3.782, 10.489, 7.64], [6.767, 0.281, 7.556], [2.641, 9.516, 9.52], [5.547, 9.898, 9.03], [10.671, 8.834, 6.387], [5.208, 10.934, 4.762], [2.895, 8.467, 2.465], [2.764, 1.402, 5.571], [6.295, 6.984, 3.684], [4.259, 10.96, 10.623], [5.865, 7.542, 8.677], [8.125, 5.528, 4.854], [7.8, 10.51, 5.665], [0.712, 6.22, 7.363], [9.196, 2.697, 10.185], [9.921, 5.566, 1.327], [6.56, 5.44, 9.664], [9.756, 8.436, 0.962], [8.668, 1.607, 5.81], [2.135, 9.954, 5.068], [4.423, 4.252, 2.818], [8.007, 10.553, 10.385], [7.444, 7.553, 10.422], [11.078, 8.665, 4.737], [3.314, 8.091, 6.818], [11.135, 7.701, 7.438], [4.92, 1.422, 6.16], [9.125, 5.925, 10.898], [1.632, 6.522, 9.9], [3.214, 8.593, 0.082], [4.994, 3.948, 5.621], [2.538, 5.2, 1.558], [4.833, 6.626, 5.657], [8.325, 5.77, 1.949], [0.743, 3.853, 10.933], [4.574, 6.34, 10.436], [0.348, 9.038, 9.574], [5.497, 4.911, 7.609], [4.053, 8.606, 4.558], [9.054, 3.91, 3.556], [9.745, 8.105, 10.125], [3.237, 5.575, 7.042], [2.619, 0.163, 3.338], [0.568, 9.63, 2.769], [9.841, 4.535, 9.494], [7.012, 1.08, 5.076], [7.694, 3.972, 11.169], [3.285, 5.075, 9.31], [6.522, 9.338, 4.049], [9.225, 11.279, 0.073]], "N": [[7.928, 9.197, 8.212], [11.325, 11.185, 4.844], [10.375, 4.294, 7.003], [5.229, 4.3, 0.604], [2.32, 0.703, 9.139], [4.975, 7.149, 1.421], [5.155, 3.204, 9.475], [2.762, 5.756, 0.736], [5.065, 1.808, 3.486], [7.317, 8.557, 1.925], [2.206, 0.91, 6.254], [0.195, 4.768, 2.953], [7.753, 3.71, 8.144], [11.298, 2.55, 4.909], [5.231, 1.474, 0.666], [9.252, 1.295, 3.448], [0.171, 1.874, 7.881], [0.277, 1.42, 10.82], [7.346, 5.701, 1.677], [10.513, 8.519, 7.357], [7.285, 2.834, 2.0], [1.422, 4.589, 5.49], [5.778, 8.962, 6.499], [2.321, 2.748, 3.314], [4.795, 10.056, 1.549], [4.047, 3.765, 5.297], [3.003, 2.82, 10.685], [10.051, 2.971, 1.324], [10.141, 10.979, 8.876], [9.17, 1.831, 6.663], [9.515, 7.089, 3.156], [9.383, 9.92, 3.135], [9.289, 1.959, 9.495], [2.606, 0.647, 0.84], [0.365, 4.681, 11.379], [2.692, 3.195, 7.743], [8.327, 7.946, 5.748], [8.808, 6.479, 8.293], [0.337, 1.149, 2.389], [10.67, 6.322, 5.183], [1.163, 10.224, 7.441], [7.055, 0.026, 2.334], [9.537, 0.293, 0.933], [7.376, 0.574, 8.312]], "Si": [[1.334, 6.092, 11.276], [11.132, 6.364, 3.505], [0.097, 5.367, 6.312], [9.04, 8.473, 2.244], [8.261, 2.04, 8.111], [4.707, 2.872, 11.15], [6.152, 1.57, 2.131], [8.749, 7.014, 10.008], [3.472, 3.628, 9.195], [4.44, 8.035, 5.863], [9.017, 6.694, 4.779], [7.143, 9.212, 5.48], [8.8, 11.403, 2.444], [4.223, 0.042, 0.583], [10.782, 1.2, 9.284], [10.982, 9.821, 3.839], [6.188, 8.888, 8.183], [10.808, 1.445, 0.929], [8.391, 10.731, 8.97], [3.975, 3.175, 3.69], [1.332, 10.919, 5.842], [10.918, 1.196, 3.946], [2.037, 1.373, 10.741], [4.419, 5.848, 0.392], [8.797, 7.947, 7.41], [5.553, 0.942, 4.925], [1.866, 1.696, 7.743], [6.255, 4.324, 8.748], [10.658, 2.625, 6.568], [9.191, 4.749, 8.2], [10.871, 4.463, 1.376], [2.863, 4.312, 6.404], [3.89, 8.514, 1.387], [6.463, 7.047, 2.208], [8.892, 2.798, 2.623], [6.911, 4.212, 0.98], [11.26, 9.784, 8.417], [6.34, 9.924, 2.247], [2.574, 10.538, 8.465], [0.975, 3.649, 4.086], [2.045, 1.181, 2.442]]}}, "structure_relaxed_by_dft": {"cubic_cell_side_angstrom": 11.417, "positions_angstrom": {"H": [[0.524, 7.15, 0.625], [0.783, 7.319, 3.144], [3.835, 10.661, 7.593], [6.777, 0.199, 7.501], [2.73, 9.611, 9.471], [5.659, 9.865, 9.215], [10.82, 8.588, 6.514], [4.293, 11.023, 4.984], [3.016, 8.673, 2.387], [2.946, 1.303, 5.66], [6.013, 7.065, 3.678], [4.205, 11.39, 10.288], [5.964, 7.507, 8.746], [8.142, 5.491, 4.906], [8.152, 10.398, 5.944], [0.77, 6.117, 7.398], [9.105, 2.619, 10.178], [9.839, 5.58, 1.396], [6.575, 5.529, 9.59], [9.737, 8.331, 1.016], [8.916, 1.025, 6.077], [2.141, 10.006, 5.001], [4.465, 4.113, 2.714], [8.063, 10.67, 10.418], [7.553, 7.497, 10.585], [10.981, 8.717, 4.827], [3.597, 8.087, 7.174], [11.239, 7.619, 7.742], [5.237, 1.474, 6.061], [9.226, 5.804, 11.004], [1.572, 6.604, 9.943], [3.069, 8.528, 11.403], [4.998, 3.715, 5.587], [2.59, 5.101, 1.492], [5.019, 6.738, 5.796], [8.176, 5.794, 2.23], [0.593, 3.896, 10.859], [4.458, 6.37, 10.31], [0.472, 9.175, 9.647], [5.549, 4.964, 7.504], [3.978, 8.704, 4.841], [9.038, 3.936, 3.544], [9.904, 8.002, 10.265], [3.343, 5.56, 6.91], [2.602, 0.106, 3.22], [0.572, 9.558, 2.832], [9.918, 4.408, 9.53], [6.721, 0.16, 4.842], [7.719, 4.107, 11.232], [3.194, 5.159, 9.207], [6.907, 9.14, 4.249], [9.013, 0.106, 0.019]], "N": [[8.044, 9.145, 8.375], [11.306, 11.217, 4.802], [10.338, 4.29, 6.985], [5.225, 4.402, 0.537], [2.207, 0.77, 9.073], [4.955, 7.248, 1.254], [5.121, 3.328, 9.414], [2.757, 5.696, 0.684], [5.049, 1.687, 3.428], [7.262, 8.615, 1.981], [2.159, 0.971, 6.199], [0.181, 4.783, 2.933], [7.76, 3.714, 8.18], [11.249, 2.567, 4.837], [5.219, 1.59, 0.586], [9.217, 1.289, 3.391], [0.112, 1.901, 7.785], [0.242, 1.511, 10.764], [7.248, 5.762, 1.81], [10.629, 8.417, 7.516], [7.235, 2.888, 1.999], [1.433, 4.554, 5.448], [5.943, 9.07, 6.634], [2.298, 2.711, 3.249], [4.832, 10.142, 1.072], [4.048, 3.655, 5.228], [2.989, 2.887, 10.604], [10.01, 2.987, 1.316], [10.188, 11.002, 8.814], [9.044, 1.907, 6.562], [9.498, 7.132, 3.249], [9.382, 9.948, 3.081], [9.239, 1.916, 9.46], [2.598, 0.705, 0.73], [0.31, 4.715, 11.383], [2.668, 3.235, 7.687], [8.431, 7.832, 5.963], [8.894, 6.42, 8.467], [0.31, 1.148, 2.322], [10.714, 6.285, 5.193], [1.201, 10.245, 7.401], [7.023, 0.045, 2.178], [9.53, 0.293, 0.87], [7.404, 0.517, 8.234]], "Si": [[1.307, 6.111, 11.317], [11.122, 6.388, 3.507], [0.124, 5.326, 6.308], [8.938, 8.47, 2.256], [8.207, 2.031, 8.067], [4.698, 2.975, 11.1], [6.16, 1.548, 2.056], [8.861, 6.947, 10.181], [3.434, 3.713, 9.131], [4.584, 8.131, 6.055], [9.042, 6.661, 4.868], [7.362, 9.187, 5.631], [8.721, 11.394, 2.368], [4.248, 0.142, 0.336], [10.773, 1.236, 9.229], [10.93, 9.816, 3.835], [6.298, 8.882, 8.319], [10.763, 1.466, 0.882], [8.445, 10.743, 8.999], [3.98, 3.068, 3.616], [1.326, 10.951, 5.788], [10.876, 1.202, 3.875], [2.006, 1.455, 10.681], [4.394, 5.933, 0.301], [8.897, 7.88, 7.589], [5.329, 0.64, 4.814], [1.808, 1.757, 7.676], [6.258, 4.402, 8.688], [10.577, 2.641, 6.476], [9.229, 4.704, 8.271], [10.812, 4.486, 1.379], [2.9, 4.293, 6.315], [3.912, 8.664, 1.206], [6.348, 7.176, 2.231], [8.84, 2.807, 2.619], [6.877, 4.307, 1.026], [11.342, 9.81, 8.436], [6.034, 9.982, 2.445], [2.613, 10.633, 8.416], [0.97, 3.638, 4.028], [2.027, 1.15, 2.348]]}}, "run_times": ["melt and quenches on learned NEPs in LAMMPS, and an anneal on PET-MAD-S 1.6, 6 runs (134 to 137 atoms): 7,735 to 9,800 s each on 4 vCPUs (AMD EPYC).", "r²SCAN+rVV10 relaxation in VASP, 6 runs (134 to 137 atoms): 1,098 to 2,842 s each on 16 vCPUs (AMD EPYC).", "r²SCAN response to a field in VASP, 4 runs (135 to 137 atoms): 641 to 1,452 s each on 16 vCPUs (AMD EPYC, Intel Xeon).", "r²SCAN+rVV10 force constants in VASP, 4 runs (135 to 137 atoms): 590 to 1,271 s each on 16 vCPUs (AMD EPYC, Intel Xeon).", "r²SCAN+rVV10 elastic constants in VASP, 6 runs (134 to 137 atoms): 791 to 1,613 s each on 16 vCPUs (AMD EPYC, Intel Xeon).", "HSE06 levels in VASP, 4 runs (135 to 137 atoms): 125 to 250 s each on 16 vCPUs (AMD EPYC, Intel Xeon).", "r²SCAN optical spectrum in VASP, 4 runs (135 to 137 atoms): 370 to 720 s each on 16 vCPUs (AMD EPYC, Intel Xeon)."]}